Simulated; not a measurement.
{"material": "A free film of brookite (Pbca) TiO2 with (001) faces, 6 layers of cations thick, at its crystal's own lattice, with 1 × (NH3 taken up) on each face of the cell", "series": ["A free film of brookite (Pbca) TiO2 with (001) faces, 6 layers of cations thick, at its crystal's own lattice, with both faces ended alike. What changes is the ending.", "A free film of brookite (Pbca) TiO2 with (001) faces, 6 layers of cations thick, at its crystal's own lattice, with n × (NH3 taken up) on each face of the cell. What changes is the number n."], "method": "Plane-wave PAW DFT in VASP 6.6.1, with static nuclei and a 600 eV cutoff, on a neutral periodic film of Ti24O48H6N2 with 14 Å of vacuum and a dipole correction. It was cut from the crystal's r²SCAN+rVV10 structure (indexed on a cell of 9.167, 5.441 and 5.123 Å at 90.0°, 90.0° and 90.0°), with a face of 5.441 × 9.167 Å at 90.0°. Energies are on a 2×1 k-mesh that is shifted off Γ. Levels are on a 2×2 one with Γ, which can miss a band's edge, and so are HSE06's energies, as differences from r²SCAN+rVV10's. One-shot HSE06 is HSE06's energy and levels on r²SCAN+rVV10's orbitals, without self-consistency. There is no vibrational energy, substrate or electrode. The learned potential PET-MAD, with an electrostatic term of ours, relaxed 700 arrangements of a face on 2 cuts of the crystal, with the inside held, and then 62 whole films. With its steps, r²SCAN+rVV10 relaxed 8 structures, and this is the lowest that keeps the phase. The others ended +0.00, +0.25, +0.29, +0.34, +0.34, +0.46 and +0.57 eV from it. No larger cell was searched, and no other phase unless the film fell into it. Every atom was free, with no symmetry. The other functionals' values are single points on that structure and on its crystal's. By our own marks, a film keeps its phase if at most a twentieth of its middle layers' bonds break, as few are new, and as vectors they lie within 0.35 Å of the crystal's on average. A bond that moves by over 1.2 Å counts as broken.", "known_errors": ["r²SCAN+rVV10's adsorption energies of water, with no vibrations, against 10 heats measured on oxides' powders: 39% off on average (our mark is 25%), and 10 are too large in size; the changes between them are 59% off (mark 50%), and 26 of 33 go the right way. This missed our marks.", "r²SCAN+rVV10's adsorption energies of water and ammonia, with no vibrations, against 6 from thermal desorption off single faces of TiO2 and MgO: 24% off on average (our mark is 25%), and 5 are too large in size; the changes between them are 40% off (mark 50%), and 6 of 6 go the right way. This met our marks.", "r²SCAN+rVV10's surface energies with water, against 7 measured on powders: 62% off on average (our mark is 25%), and 0 are too large in size; the changes between them are 92% off (mark 50%), and 13 of 17 go the right way. This missed our marks.", "The crystals' ionisation energies in HSE06, one-shot or self-consistent, against 9 from photoemission on oxides and GaN: 7% off on average (our mark is 10%), and 3 are too large in size; the changes between them are 71% off (mark 50%), and 24 of 27 go the right way. This missed our marks.", "A search with twice the effort, from another seed, found a lower form, by over 0.02 J/m², in 3 of 34 films with an ending or moved ions that keep their phase. The largest gain was 0.09 J/m², or 8% of their mean surface energy.", "The records give the forms so found, but a film with no such start may have missed as much.", "With hydrogen on the faces, the levels depend on which of several nearly tied arrangements is lowest. In 33 of our first 94 watered films with several forms, those within 0.1 eV of each other differed by over 0.5 eV in the vacuum's step, and by up to 1.9 eV, or 30% of an ionisation energy.", "In PBEsol, Quantum ESPRESSO's energies for each area differ from VASP's by 1.1% on average, in 82 of our bare films.", "On average over the 83 of our bare TiO2 films that had both, one-shot HSE06 differs from self-consistent HSE06 by 1.2% in the energy for each area, -0.04 eV (-0.4%) in the ionisation energy and +0.40 eV (+10.1%) in the gap.", "All these functionals put the anatase, brookite and α-PbO₂-type crystals under rutile, but calorimetry has the first two 27 and 7 meV per cation over it (Ranade et al., 2002), so comparisons of TiO2's phases are biased against rutile."], "thickness_at_the_crystal's_density_nm": 1.54, "r²SCAN+rVV10_phase": "Of the 72 bonds that its middle has as cut, it has broken 0, and it has made 0 new. As vectors they lie 0.09 Å from the crystal's. The coordination there is 5.7. So it keeps its phase.", "energies": {"about": "The film's energy over that of its crystal and the gases, for the area of its two faces, so it's their mean. The cell takes up 2 NH3, as free molecules at 0 K.", "surface_energy_J_per_m2": {"r²SCAN+rVV10": 0.953, "r²SCAN": 0.745, "PBEsol": 0.631, "LDA": 0.804, "one-shot HSE06": 0.605, "spread_as_percent_of_the_main_value": 37}, "the_compound's_usual_phase": "rutile (P4₂/mnm)", "the_film's_energy_over_that_phase's_crystal_and_the_gases_meV_per_cation": {"r²SCAN+rVV10": 231.4, "r²SCAN": 164.5, "PBEsol": 121.7, "LDA": 176.8, "one-shot HSE06": 114.2}, "its_own_crystal's_part_of_that_meV_per_cation": {"r²SCAN+rVV10": -15.8, "r²SCAN": -28.7, "PBEsol": -41.9, "LDA": -31.7, "one-shot HSE06": -42.7}, "coverage": "2.00 × (NH3 taken up) per nm²", "energy_of_the_change_from_the_bare_film_eV": {"for": "each (NH3 taken up)", "r²SCAN+rVV10": -1.124, "r²SCAN": -0.889, "PBEsol": -0.868, "LDA": -1.284, "one-shot HSE06": -0.579, "methods_agree_on_the_sign": "yes"}}, "r²SCAN+rVV10_stress": {"about": "The film's stress beyond its crystal's, as the mean of its two faces. It's positive where a face would shrink, and x is along the cell's first axis.", "surface_stress_N_per_m": {"xx": 0.21, "yy": -0.98, "xy": -0.02}}, "levels_eV": {"the_top's_vacuum_over_the_bottom's": {"r²SCAN+rVV10": 0.0, "r²SCAN": 0.0, "PBEsol": 0.0, "LDA": 0.0}, "about_the_edges": "Against the vacuum beside each face. The film's own edges are its last filled and first empty levels, wherever in the film they lie. The crystal's edges are those of the bulk, placed by the mean potential at the middle layers' cations, so they leave out surface states and confinement.", "the_film's_own_edges": {"r²SCAN+rVV10": {"top": {"ionisation_energy": 5.96, "electron_affinity": 3.19}, "bottom": {"ionisation_energy": 5.96, "electron_affinity": 3.19}, "gap": 2.77}, "one-shot HSE06": {"top": {"ionisation_energy": 6.66, "electron_affinity": 2.34}, "bottom": {"ionisation_energy": 6.65, "electron_affinity": 2.34}, "gap": 4.32}}, "the_crystal's_edges": {"r²SCAN+rVV10": {"top": {"ionisation_energy": 5.94, "electron_affinity": 3.22}, "bottom": {"ionisation_energy": 5.93, "electron_affinity": 3.22}, "gap": 2.72}, "one-shot HSE06": {"top": {"ionisation_energy": 6.63, "electron_affinity": 2.39}, "bottom": {"ionisation_energy": 6.63, "electron_affinity": 2.39}, "gap": 4.24}}, "change_in_the_crystal's_ionisation_energy_from_the_bare_film_as_the_faces'_mean": {"r²SCAN+rVV10": -2.9, "one-shot HSE06": -2.9, "methods_agree_on_the_sign": "yes"}}, "r²SCAN+rVV10_structure": {"about": "Coordinations are Hoppe's effective ones, with their weighted bond lengths. An anion's charge is Bader's, with its hydrogens'. A face's anions are those down to 1.2 Å under its outer layer of cations. As cut, each layer has cations at more than one height, and the spacings are between the layers' mean heights, not between single planes.", "space_group_within_0.05_A": "P1", "its_cut_leaves_two_like_faces": true, "the_crystal": {"coordination": 5.8, "bond_A": 1.943, "bader_charge_e": 2.35, "anions": ["16 O on 3 cations at 1.96 Å, -1.18 e"]}, "layers_of_cations_from_the_top": {"coordination": [4.5, 5.5, 5.7, 5.7, 5.5, 4.5], "bond_A": [1.876, 1.928, 1.94, 1.94, 1.928, 1.876], "bader_charge_e": [2.27, 2.33, 2.34, 2.34, 2.33, 2.27]}, "spacings_between_them_A": [2.552, 2.538, 2.552], "their_changes_from_the_crystal's_percent": [6.3, -0.4, -0.9, -0.4, 6.4], "each_face's_anions_and_any_foreign_ones_inside": {"top": ["1 NH3 on 1 cation at 2.24 Å, +0.09 e", "5 O on 2 cations at 1.83 Å, -1.09 e", "3 O on 3 cations at 1.96 Å, -1.21 e"], "bottom": ["1 NH3 on 1 cation at 2.25 Å, +0.09 e", "5 O on 2 cations at 1.83 Å, -1.09 e", "3 O on 3 cations at 1.96 Å, -1.21 e"]}, "cell_A": [[5.441, 0.0, 0.0], [0.0, 9.167, 0.0], [0.0, 0.0, 33.7]], "fractional_positions": {"H": "0.8212 0.1539 0.7929; 0.7496 0.3173 0.7766; 0.5553 0.1825 0.7704; 0.0515 0.8177 0.2296; 0.2529 0.6878 0.2219; 0.3140 0.8545 0.2071", "N": "0.7377 0.2087 0.7704; 0.2353 0.7951 0.2292", "O": "0.2106 0.2756 0.7440; 0.6321 0.4770 0.7201; 0.0379 0.9932 0.7134; 0.3818 0.7484 0.6991; 0.8757 0.7319 0.6917; 0.6446 0.1998 0.6847; 0.1389 0.2382 0.6724; 0.3315 0.4785 0.6637; 0.3494 0.9821 0.6447; 0.8321 0.5039 0.6422; 0.0965 0.7704 0.6212; 0.5946 0.7248 0.6203; 0.8640 0.2271 0.6085; 0.3655 0.2645 0.6043; 0.6366 0.0078 0.5881; 0.1344 0.4937 0.5852; 0.1366 0.9911 0.5664; 0.6349 0.5107 0.5657; 0.8741 0.7333 0.5445; 0.3749 0.7698 0.5443; 0.5980 0.2310 0.5315; 0.0949 0.2692 0.5314; 0.8357 0.0090 0.5102; 0.3404 0.4912 0.5088; 0.8403 0.5103 0.4908; 0.3358 0.9924 0.4894; 0.0981 0.7700 0.4683; 0.5948 0.7319 0.4681; 0.8746 0.2318 0.4552; 0.3741 0.2683 0.4552; 0.1347 0.4905 0.4339; 0.6366 0.0101 0.4333; 0.6342 0.5076 0.4144; 0.1363 0.9935 0.4116; 0.8654 0.7369 0.3953; 0.3643 0.7748 0.3911; 0.0948 0.2764 0.3793; 0.5962 0.2306 0.3785; 0.3314 0.4977 0.3574; 0.8501 0.0193 0.3549; 0.8314 0.5229 0.3359; 0.6377 0.7628 0.3272; 0.1437 0.8012 0.3149; 0.3771 0.2707 0.3078; 0.8826 0.2524 0.3006; 0.5366 0.0083 0.2864; 0.1309 0.5242 0.2794; 0.7097 0.7263 0.2556", "Ti": "0.9622 0.1760 0.7153; 0.4097 0.3413 0.7034; 0.6182 0.6184 0.6800; 0.1380 0.8419 0.6774; 0.0846 0.3824 0.6314; 0.5566 0.1363 0.6301; 0.3897 0.8590 0.5966; 0.8793 0.6390 0.5947; 0.8946 0.1281 0.5594; 0.3953 0.3765 0.5554; 0.5819 0.6353 0.5175; 0.0871 0.8742 0.5175; 0.5872 0.1273 0.4822; 0.0816 0.3662 0.4821; 0.8953 0.6249 0.4441; 0.3943 0.8734 0.4402; 0.3791 0.3622 0.4049; 0.8900 0.1421 0.4031; 0.0568 0.8648 0.3695; 0.5841 0.6187 0.3682; 0.6377 0.1595 0.3223; 0.1180 0.3829 0.3196; 0.9089 0.6598 0.2961; 0.4612 0.8255 0.2844"}}, "notes_on_the_results": {"doubts": ["It lies on another cut of the crystal than the one that breaks the fewest bonds, on which it ended higher or left its phase. Like films may lie on either cut, and a difference between them can be mainly due to that."]}, "run_times": ["a crystal's r²SCAN+rVV10 relaxation in VASP, with steps from PET-MAD (24 atoms): 976 s on 16 vCPUs (Intel Xeon).", "a search of the faces with the learned potential PET-MAD, 7 runs (72 to 80 atoms): 166 to 426 s each on 16 vCPUs (AMD EPYC, Intel Xeon).", "a film's r²SCAN+rVV10 relaxation in VASP, with steps from PET-MAD, 11 runs (72 to 80 atoms): 1,091 to 2,241 s each on 16 vCPUs (AMD EPYC, Intel Xeon).", "relaxations with the learned potential PET-MAD, 5 runs (72 to 80 atoms): 18 to 63 s each on 8 vCPUs (AMD EPYC, Intel Xeon).", "a film's r²SCAN+rVV10 relaxation in VASP, with steps from PET-MAD, 2 runs (80 atoms): 866 to 2,358 s each on 32 vCPUs (AMD EPYC, Intel Xeon).", "a film's single points in VASP, in r²SCAN+rVV10, r²SCAN, PBEsol and the LDA, with Bader's charges by critic2 (80 atoms): 1,745 s on 32 vCPUs (Intel Xeon).", "a film's one-shot HSE06 single point in VASP, after one in r²SCAN+rVV10, 2 runs (72 to 80 atoms): 1,292 to 1,922 s each on 32 vCPUs (AMD EPYC, Intel Xeon).", "a crystal's single points in VASP, in r²SCAN+rVV10, r²SCAN, PBEsol and the LDA, with Bader's charges by critic2, 2 runs (6 to 24 atoms): 170 to 580 s each on 8 vCPUs (AMD EPYC).", "a crystal's one-shot HSE06 single point in VASP, after one in r²SCAN+rVV10, 2 runs (24 atoms): 318 to 511 s each on 16 vCPUs (AMD EPYC).", "a crystal's single points in VASP, in r²SCAN+rVV10, r²SCAN, PBEsol and the LDA, with Bader's charges by critic2 (24 atoms): 640 s on 16 vCPUs (AMD EPYC).", "a crystal's r²SCAN+rVV10 relaxation in VASP, with steps from PET-MAD (6 atoms): 218 s on 8 vCPUs (AMD EPYC).", "a crystal's one-shot HSE06 single point in VASP, after one in r²SCAN+rVV10 (6 atoms): 351 s on 8 vCPUs (AMD EPYC).", "a film's single points in VASP, in r²SCAN+rVV10, r²SCAN, PBEsol and the LDA, with Bader's charges by critic2 (72 atoms): 2,976 s on 16 vCPUs (AMD EPYC).", "a molecule's r²SCAN+rVV10 relaxation in VASP, and its single points in the other functionals (4 atoms): 344 s on 16 vCPUs (Intel Xeon)."]}